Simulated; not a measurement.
{"material": "amorphous Ca₀.₅Sn₀.₅O₁.₀₉N₀.₂₇ on GaN", "family": "amorphous insulators on GaN and silicon carbide", "design": {"channel": "GaN", "host": "Ca", "guest": "Sn", "share": 0.5, "nitrogen": 0.2}, "what": "one periodic stack of amorphous Ca₀.₅Sn₀.₅O₁.₀₉N₀.₂₇ and GaN(0001), with two interfaces", "formula": "Ca26Ga120Sn26H18N136O63", "method": "Quenched from the melt with the learned potential PET-MAD, and partly relaxed in r²SCAN with the channel's inner planes held. The barriers use this stack's line-up, HSE06 edges for the channel, and dielectric-dependent PBE0 edges for the vibrating glass. The channel is two mirrored halves, whose backs are capped with hydrogen and face each other across a gap.", "check_against_measurements": {"summary": "Barriers for holes were compared with 18 photoemission values from three groups, mostly of simple oxides on GaN. A change of insulator within one group's values was 0.63 eV off, against 1.03 eV for predicting no change, but among the metal oxides alone it was hardly better than predicting no change. Barriers for electrons failed the same check (1.6 eV off, no better than no change), and oxynitrides, the interface's own dipole and the other properties are unchecked.", "properties": {"barrier for holes": {"bar": "missed, with an error in a change of 0.63 eV, where 0.5 was allowed and predicting no change gives 1.03", "least_change_taken_as_resolved": "0.65 eV"}}, "failed": {"barrier for electrons": "an error in a change of 1.63 eV, against a bar of 0.50 and 1.60 for predicting no change"}}, "caveats": ["By our own rule, a cell is partly crystallised if its cations' strongest Bragg peak is over half a perfect crystal's. Glassy ones have 0.15 to 0.4 of it, and some lie between.", "The hybrid's gaps of these glasses can miss those of real films by about 2 eV either way. Silica's is 9.9 eV against a measured 8.9 (Afanas'ev and Stesmans, 2000), and MgO's barriers on GaN are 2.3 eV for holes and 0.1 for electrons, against a measured 1.2 and 2.8 (Supardan and colleagues, 2019)."], "caution": "Some of these results are doubtful; see the notes after them.", "quench_ps": 13.8, "partly_crystallised": false, "strongest_bragg_peak_of_the_cations": 0.178, "barriers_ev": {"electrons": 0.13, "holes": -0.849}, "r2scan_gap_at_one_k_point_ev": 0.6, "largest_force_left_ev_angstrom": 0.396, "structure_from_learned_potential": {"lattice_angstrom": [[9.567, 5.524, 0.0], [-9.567, 5.524, 0.0], [0.0, 0.0, 49.682]], "sites_fractional": [["Ga", 0.0017, 0.5022, 0.5644], ["Ga", 0.1642, 0.8316, 0.5652], ["Ga", 0.0026, 0.9976, 0.5641], ["Ga", 0.1676, 0.3315, 0.5661], ["Ga", 0.334, 0.665, 0.5643], ["Ga", 0.3339, 0.1644, 0.5634], ["Ga", 0.4967, 0.4951, 0.5654], ["Ga", 0.6637, 0.8284, 0.5639], ["Ga", 0.4962, 0.9979, 0.5572], ["Ga", 0.671, 0.3321, 0.5673], ["Ga", 0.8255, 0.665, 0.5665], ["Ga", 0.8276, 0.1567, 0.5653], ["N", 0.1682, 0.6674, 0.5516], ["N", 0.3286, 0.9942, 0.5502], ["N", 0.1667, 0.1661, 0.5516], ["N", 0.3323, 0.4975, 0.5521], ["N", 0.5002, 0.8323, 0.5511], ["N", 0.5048, 0.333, 0.5525], ["N", 0.6604, 0.6619, 0.5516], ["N", 0.8321, 0.9944, 0.5518], ["N", 0.6656, 0.165, 0.5519], ["N", 0.8326, 0.5003, 0.5529], ["N", 0.9963, 0.8274, 0.5523], ["N", 0.9959, 0.3286, 0.5529], ["Ga", 0.1667, 0.6669, 0.5125], ["Ga", 0.3307, 0.999, 0.5111], ["Ga", 0.1663, 0.167, 0.5125], ["Ga", 0.3332, 0.499, 0.5127], ["Ga", 0.5001, 0.8314, 0.5114], ["Ga", 0.5016, 0.334, 0.513], ["Ga", 0.6661, 0.6654, 0.5125], ["Ga", 0.8335, 0.9995, 0.5125], ["Ga", 0.6688, 0.1691, 0.5119], ["Ga", 0.8332, 0.5004, 0.5133], ["Ga", 0.999, 0.8318, 0.5128], ["Ga", 0.0001, 0.333, 0.5132], ["N", 0.0, 0.5, 0.4996], ["N", 0.1667, 0.8333, 0.4996], ["N", 0.0, 0.0, 0.4996], ["N", 0.1667, 0.3333, 0.4996], ["N", 0.3333, 0.6667, 0.4996], ["N", 0.3333, 0.1667, 0.4996], ["N", 0.5, 0.5, 0.4996], ["N", 0.6667, 0.8333, 0.4996], ["N", 0.5, 0.0, 0.4996], ["N", 0.6667, 0.3333, 0.4996], ["N", 0.8333, 0.6667, 0.4996], ["N", 0.8333, 0.1667, 0.4996], ["Ga", 0.0, 0.5, 0.4602], ["Ga", 0.1667, 0.8333, 0.4602], ["Ga", 0.0, 0.0, 0.4602], ["Ga", 0.1667, 0.3333, 0.4602], ["Ga", 0.3333, 0.6667, 0.4602], ["Ga", 0.3333, 0.1667, 0.4602], ["Ga", 0.5, 0.5, 0.4602], ["Ga", 0.6667, 0.8333, 0.4602], ["Ga", 0.5, 0.0, 0.4602], ["Ga", 0.6667, 0.3333, 0.4602], ["Ga", 0.8333, 0.6667, 0.4602], ["Ga", 0.8333, 0.1667, 0.4602], ["N", 0.1667, 0.6667, 0.4473], ["N", 0.3333, 1.0, 0.4473], ["N", 0.1667, 0.1667, 0.4473], ["N", 0.3333, 0.5, 0.4473], ["N", 0.5, 0.8333, 0.4473], ["N", 0.5, 0.3333, 0.4473], ["N", 0.6667, 0.6667, 0.4473], ["N", 0.8333, 1.0, 0.4473], ["N", 0.6667, 0.1667, 0.4473], ["N", 0.8333, 0.5, 0.4473], ["N", 0.0, 0.8333, 0.4473], ["N", 1.0, 0.3333, 0.4473], ["Ga", 0.1667, 0.6667, 0.4079], ["Ga", 0.3333, 1.0, 0.4079], ["Ga", 0.1667, 0.1667, 0.4079], ["Ga", 0.3333, 0.5, 0.4079], ["Ga", 0.5, 0.8333, 0.4079], ["Ga", 0.5, 0.3333, 0.4079], ["Ga", 0.6667, 0.6667, 0.4079], ["Ga", 0.8333, 1.0, 0.4079], ["Ga", 0.6667, 0.1667, 0.4079], ["Ga", 0.8333, 0.5, 0.4079], ["Ga", 0.0, 0.8333, 0.4079], ["Ga", 1.0, 0.3333, 0.4079], ["N", 0.0, 0.5, 0.395], ["N", 0.1667, 0.8333, 0.395], ["N", 0.0, 0.0, 0.395], ["N", 0.1667, 0.3333, 0.395], ["N", 0.3333, 0.6667, 0.395], ["N", 0.3333, 0.1667, 0.395], ["N", 0.5, 0.5, 0.395], ["N", 0.6667, 0.8333, 0.395], ["N", 0.5, 0.0, 0.395], ["N", 0.6667, 0.3333, 0.395], ["N", 0.8333, 0.6667, 0.395], ["N", 0.8333, 0.1667, 0.395], ["Ga", 0.0, 0.5, 0.3556], ["Ga", 0.1667, 0.8333, 0.3556], ["Ga", 0.0, 0.0, 0.3556], ["Ga", 0.1667, 0.3333, 0.3556], ["Ga", 0.3333, 0.6667, 0.3556], ["Ga", 0.3333, 0.1667, 0.3556], ["Ga", 0.5, 0.5, 0.3556], ["Ga", 0.6667, 0.8333, 0.3556], ["Ga", 0.5, 0.0, 0.3556], ["Ga", 0.6667, 0.3333, 0.3556], ["Ga", 0.8333, 0.6667, 0.3556], ["Ga", 0.8333, 0.1667, 0.3556], ["N", 0.1667, 0.6667, 0.3428], ["N", 0.3333, 1.0, 0.3428], ["N", 0.1667, 0.1667, 0.3428], ["N", 0.3333, 0.5, 0.3428], ["N", 0.5, 0.8333, 0.3428], ["N", 0.5, 0.3333, 0.3428], ["N", 0.6667, 0.6667, 0.3428], ["N", 0.8333, 1.0, 0.3428], ["N", 0.6667, 0.1667, 0.3428], ["N", 0.8333, 0.5, 0.3428], ["N", 0.0, 0.8333, 0.3428], ["N", 1.0, 0.3333, 0.3428], ["H", 0.3333, 1.0, 0.3222], ["H", 0.1667, 0.1667, 0.3222], ["H", 0.3333, 0.5, 0.3222], ["H", 0.5, 0.8333, 0.3222], ["H", 0.6667, 0.6667, 0.3222], ["H", 0.6667, 0.1667, 0.3222], ["H", 0.8333, 0.5, 0.3222], ["H", 0.0, 0.8333, 0.3222], ["H", 1.0, 0.3333, 0.3222], ["Ga", 0.0095, 0.5035, 0.9955], ["Ga", 0.1698, 0.8347, 0.0015], ["Ga", 0.0047, 0.0079, 0.0009], ["Ga", 0.1734, 0.3353, 0.9986], ["Ga", 0.3368, 0.6682, 0.0003], ["Ga", 0.3386, 0.1656, 0.9986], ["Ga", 0.5022, 0.5031, 0.0033], ["Ga", 0.6692, 0.8356, 0.9994], ["Ga", 0.509, 0.0043, 0.0002], ["Ga", 0.6681, 0.3347, 0.0075], ["Ga", 0.8311, 0.6663, 0.9997], ["Ga", 0.8426, 0.1731, 0.9995], ["N", 0.167, 0.6665, 0.0126], ["N", 0.3396, 0.0014, 0.0126], ["N", 0.174, 0.1696, 0.0127], ["N", 0.3336, 0.5014, 0.0138], ["N", 0.5037, 0.8355, 0.013], ["N", 0.501, 0.3326, 0.0144], ["N", 0.6712, 0.6718, 0.0136], ["N", 0.8357, 0.0037, 0.0127], ["N", 0.6751, 0.1709, 0.0135], ["N", 0.8395, 0.502, 0.0111], ["N", 0.9999, 0.8353, 0.0123], ["N", 0.0069, 0.3388, 0.0117], ["Ga", 0.1665, 0.6659, 0.0519], ["Ga", 0.3344, 0.0006, 0.0521], ["Ga", 0.168, 0.1677, 0.052], ["Ga", 0.3321, 0.4999, 0.0526], ["Ga", 0.5003, 0.8329, 0.0521], ["Ga", 0.498, 0.3325, 0.0536], ["Ga", 0.6678, 0.6683, 0.0526], ["Ga", 0.8334, 0.0002, 0.0521], ["Ga", 0.6678, 0.1651, 0.0532], ["Ga", 0.8372, 0.5026, 0.0523], ["Ga", 0.0001, 0.8341, 0.0521], ["Ga", 0.0015, 0.3348, 0.0513], ["N", 0.0, 0.5, 0.0652], ["N", 0.1667, 0.8333, 0.0652], ["N", 0.0, 0.0, 0.0652], ["N", 0.1667, 0.3333, 0.0652], ["N", 0.3333, 0.6667, 0.0652], ["N", 0.3333, 0.1667, 0.0652], ["N", 0.5, 0.5, 0.0652], ["N", 0.6667, 0.8333, 0.0652], ["N", 0.5, 0.0, 0.0652], ["N", 0.6667, 0.3333, 0.0652], ["N", 0.8333, 0.6667, 0.0652], ["N", 0.8333, 0.1667, 0.0652], ["Ga", 0.0, 0.5, 0.1046], ["Ga", 0.1667, 0.8333, 0.1046], ["Ga", 0.0, 0.0, 0.1046], ["Ga", 0.1667, 0.3333, 0.1046], ["Ga", 0.3333, 0.6667, 0.1046], ["Ga", 0.3333, 0.1667, 0.1046], ["Ga", 0.5, 0.5, 0.1046], ["Ga", 0.6667, 0.8333, 0.1046], ["Ga", 0.5, 0.0, 0.1046], ["Ga", 0.6667, 0.3333, 0.1046], ["Ga", 0.8333, 0.6667, 0.1046], ["Ga", 0.8333, 0.1667, 0.1046], ["N", 0.1667, 0.6667, 0.1174], ["N", 0.3333, 1.0, 0.1174], ["N", 0.1667, 0.1667, 0.1174], ["N", 0.3333, 0.5, 0.1174], ["N", 0.5, 0.8333, 0.1174], ["N", 0.5, 0.3333, 0.1174], ["N", 0.6667, 0.6667, 0.1174], ["N", 0.8333, 1.0, 0.1174], ["N", 0.6667, 0.1667, 0.1174], ["N", 0.8333, 0.5, 0.1174], ["N", 0.0, 0.8333, 0.1174], ["N", 1.0, 0.3333, 0.1174], ["Ga", 0.1667, 0.6667, 0.1568], ["Ga", 0.3333, 1.0, 0.1568], ["Ga", 0.1667, 0.1667, 0.1568], ["Ga", 0.3333, 0.5, 0.1568], ["Ga", 0.5, 0.8333, 0.1568], ["Ga", 0.5, 0.3333, 0.1568], ["Ga", 0.6667, 0.6667, 0.1568], ["Ga", 0.8333, 1.0, 0.1568], ["Ga", 0.6667, 0.1667, 0.1568], ["Ga", 0.8333, 0.5, 0.1568], ["Ga", 0.0, 0.8333, 0.1568], ["Ga", 1.0, 0.3333, 0.1568], ["N", 0.0, 0.5, 0.1697], ["N", 0.1667, 0.8333, 0.1697], ["N", 0.0, 0.0, 0.1697], ["N", 0.1667, 0.3333, 0.1697], ["N", 0.3333, 0.6667, 0.1697], ["N", 0.3333, 0.1667, 0.1697], ["N", 0.5, 0.5, 0.1697], ["N", 0.6667, 0.8333, 0.1697], ["N", 0.5, 0.0, 0.1697], ["N", 0.6667, 0.3333, 0.1697], ["N", 0.8333, 0.6667, 0.1697], ["N", 0.8333, 0.1667, 0.1697], ["Ga", 0.0, 0.5, 0.2091], ["Ga", 0.1667, 0.8333, 0.2091], ["Ga", 0.0, 0.0, 0.2091], ["Ga", 0.1667, 0.3333, 0.2091], ["Ga", 0.3333, 0.6667, 0.2091], ["Ga", 0.3333, 0.1667, 0.2091], ["Ga", 0.5, 0.5, 0.2091], ["Ga", 0.6667, 0.8333, 0.2091], ["Ga", 0.5, 0.0, 0.2091], ["Ga", 0.6667, 0.3333, 0.2091], ["Ga", 0.8333, 0.6667, 0.2091], ["Ga", 0.8333, 0.1667, 0.2091], ["N", 0.1667, 0.6667, 0.222], ["N", 0.3333, 1.0, 0.222], ["N", 0.1667, 0.1667, 0.222], ["N", 0.3333, 0.5, 0.222], ["N", 0.5, 0.8333, 0.222], ["N", 0.5, 0.3333, 0.222], ["N", 0.6667, 0.6667, 0.222], ["N", 0.8333, 1.0, 0.222], ["N", 0.6667, 0.1667, 0.222], ["N", 0.8333, 0.5, 0.222], ["N", 0.0, 0.8333, 0.222], ["N", 1.0, 0.3333, 0.222], ["H", 0.3333, 1.0, 0.2425], ["H", 0.1667, 0.1667, 0.2425], ["H", 0.3333, 0.5, 0.2425], ["H", 0.5, 0.8333, 0.2425], ["H", 0.6667, 0.6667, 0.2425], ["H", 0.6667, 0.1667, 0.2425], ["H", 0.8333, 0.5, 0.2425], ["H", 0.0, 0.8333, 0.2425], ["H", 1.0, 0.3333, 0.2425], ["Sn", 0.3826, 0.3447, 0.9439], ["Sn", 0.6644, 0.536, 0.6916], ["N", 0.152, 0.722, 0.8541], ["O", 0.906, 0.3423, 0.6523], ["O", 0.9614, 0.2146, 0.7831], ["O", 0.2251, 0.5036, 0.7211], ["Ca", 0.4993, 0.2959, 0.6236], ["O", 0.0453, 0.0236, 0.8036], ["N", 0.5806, 0.4524, 0.7791], ["O", 0.3338, 0.6765, 0.9635], ["Ca", 0.1629, 0.7174, 0.8078], ["N", 0.0912, 0.3742, 0.9075], ["N", 0.4421, 0.5885, 0.6515], ["O", 0.0004, 0.9804, 0.6011], ["O", 0.5535, 0.9683, 0.9126], ["O", 0.0193, 0.5043, 0.9578], ["O", 0.6604, 0.8237, 0.6016], ["Sn", 0.9916, 0.7433, 0.8673], ["Sn", 0.3155, 0.8211, 0.8796], ["Ca", 0.3785, 0.1834, 0.6834], ["N", 0.8566, 0.0463, 0.9143], ["N", 0.042, 0.9533, 0.8665], ["O", 0.7196, 0.1175, 0.6832], ["Sn", 0.9549, 0.2227, 0.6792], ["Sn", 0.0231, 0.1969, 0.9359], ["O", 0.7822, 0.7267, 0.7067], ["N", 0.7017, 0.4995, 0.7758], ["Ca", 0.0552, 0.5482, 0.6921], ["O", 0.3521, 0.1897, 0.804], ["Ca", 0.3493, 0.8655, 0.9413], ["O", 0.6672, 0.5131, 0.652], ["Ca", 0.7487, 0.0099, 0.7766], ["O", 0.3118, 0.2503, 0.6482], ["N", 0.8466, 0.7014, 0.8347], ["Ca", 0.3966, 0.8862, 0.6742], ["Sn", 0.7909, 0.5135, 0.8182], ["O", 0.4671, 0.0992, 0.6539], ["O", 0.6157, 0.3795, 0.8344], ["O", 0.0126, 0.0173, 0.9625], ["O", 0.6739, 0.8418, 0.9619], ["Ca", 0.1907, 0.0265, 0.6275], ["O", 0.3242, 0.9303, 0.7904], ["Sn", 0.8575, 0.9005, 0.8891], ["O", 0.0879, 0.7196, 0.7243], ["O", 0.3799, 0.5071, 0.9216], ["O", 0.29, 0.9614, 0.9025], ["Sn", 0.6247, 0.6532, 0.627], ["O", 0.7831, 0.6506, 0.6031], ["Ca", 0.8821, 0.6792, 0.7447], ["Ca", 0.999, 0.1165, 0.8391], ["Ca", 0.5023, 0.0486, 0.7591], ["N", 0.9507, 0.4934, 0.8056], ["O", 0.9457, 0.0859, 0.7077], ["Ca", 0.9508, 0.4142, 0.8763], ["O", 0.8347, 0.6685, 0.9618], ["O", 0.7501, 0.2809, 0.9018], ["Sn", 0.8939, 0.8253, 0.8016], ["N", 0.765, 0.8001, 0.7714], ["Ca", 0.8212, 0.4709, 0.9292], ["O", 0.3714, 0.1784, 0.9622], ["Ca", 0.5703, 0.7405, 0.8521], ["Ca", 0.6803, 0.9157, 0.7147], ["Sn", 0.2966, 0.4087, 0.6338], ["Ca", 0.4881, 0.125, 0.8276], ["Sn", 0.7267, 0.2509, 0.7131], ["O", 0.4374, 0.1869, 0.8699], ["O", 0.1667, 0.3918, 0.6695], ["Ca", 0.5227, 0.171, 0.9141], ["O", 0.4944, 0.6303, 0.8119], ["Sn", 0.2687, 0.3945, 0.8881], ["O", 0.9554, 0.8055, 0.9117], ["Ca", 0.0557, 0.2641, 0.7403], ["Sn", 0.1934, 0.9281, 0.7206], ["Sn", 0.8421, 0.9769, 0.6197], ["Sn", 0.8672, 0.286, 0.8065], ["Ca", 0.4087, 0.3922, 0.8246], ["O", 0.2437, 0.2171, 0.9118], ["N", 0.1879, 0.3378, 0.9602], ["O", 0.7889, 0.4597, 0.7032], ["O", 0.4338, 0.5055, 0.8652], ["Sn", 0.3629, 0.5387, 0.691], ["O", 0.3767, 0.9371, 0.7183], ["O", 0.3536, 0.6882, 0.601], ["O", 0.9398, 0.3353, 0.7112], ["N", 0.4604, 0.4243, 0.7039], ["Sn", 0.5445, 0.6685, 0.7731], ["O", 0.9651, 0.1001, 0.6506], ["Ca", 0.6746, 0.1603, 0.6386], ["O", 0.5287, 0.8419, 0.7606], ["O", 0.5435, 0.2344, 0.727], ["Sn", 0.2386, 0.093, 0.8801], ["O", 0.5673, 0.3968, 0.9224], ["O", 0.1635, 0.8427, 0.9641], ["O", 0.4842, 0.9048, 0.8568], ["O", 0.6859, 0.7144, 0.891], ["O", 0.8539, 0.1736, 0.9616], ["O", 0.4836, 0.4835, 0.6036], ["O", 0.7734, 0.8229, 0.648], ["O", 0.1892, 0.7027, 0.6576], ["Sn", 0.9837, 0.3232, 0.6163], ["Sn", 0.1924, 0.6797, 0.6184], ["Ca", 0.3264, 0.7259, 0.7364], ["O", 0.8641, 0.5579, 0.8841], ["Ca", 0.6214, 0.4687, 0.8784], ["N", 0.2297, 0.0967, 0.7446], ["O", 0.7132, 0.1094, 0.7399], ["O", 0.3462, 0.1409, 0.5983], ["O", 0.6932, 0.3239, 0.6045], ["O", 0.1691, 0.8316, 0.6029], ["Ca", 0.7049, 0.0815, 0.8762], ["Ca", 0.9409, 0.9183, 0.6808], ["Ca", 0.8414, 0.5214, 0.6266], ["O", 0.0407, 0.802, 0.7808], ["Sn", 0.6921, 0.0075, 0.9418], ["O", 0.5447, 0.027, 0.9639], ["O", 0.6667, 0.1445, 0.7991], ["O", 0.2074, 0.2468, 0.8585], ["N", 0.0168, 0.5127, 0.6031], ["N", 0.1565, 0.3235, 0.6044], ["Ca", 0.6173, 0.653, 0.9348], ["O", 0.7842, 0.9485, 0.8554], ["O", 0.8876, 0.2454, 0.8448], ["Sn", 0.2091, 0.0243, 0.7845], ["O", 0.2596, 0.6864, 0.9104], ["Sn", 0.2029, 0.5241, 0.9386], ["N", 0.8154, 0.1368, 0.6041], ["Sn", 0.002, 0.844, 0.9491], ["Sn", 0.4235, 0.3196, 0.7425], ["O", 0.463, 0.7482, 0.7001], ["O", 0.1685, 0.9711, 0.6827], ["O", 0.5138, 0.5013, 0.9676]]}, "structure_after_r2scan": {"lattice_angstrom": [[9.567, 5.524, 0.0], [-9.567, 5.524, 0.0], [0.0, 0.0, 49.682]], "sites_fractional": [["Ga", 0.003, 0.5001, 0.5659], ["Ga", 0.1646, 0.8312, 0.5655], ["Ga", 0.0039, 0.9979, 0.5649], ["Ga", 0.1671, 0.3316, 0.5665], ["Ga", 0.3349, 0.6659, 0.5642], ["Ga", 0.3335, 0.1644, 0.5643], ["Ga", 0.4968, 0.4947, 0.5654], ["Ga", 0.6648, 0.8288, 0.5634], ["Ga", 0.4972, 0.9976, 0.5576], ["Ga", 0.669, 0.3308, 0.5672], ["Ga", 0.8263, 0.6642, 0.5665], ["Ga", 0.8313, 0.1603, 0.5664], ["N", 0.1676, 0.6664, 0.5518], ["N", 0.3295, 0.9947, 0.5507], ["N", 0.167, 0.1659, 0.5517], ["N", 0.3328, 0.498, 0.5521], ["N", 0.5012, 0.8325, 0.5507], ["N", 0.5037, 0.3322, 0.5524], ["N", 0.6613, 0.6616, 0.5515], ["N", 0.8339, 0.9963, 0.5521], ["N", 0.6671, 0.1647, 0.5521], ["N", 0.8339, 0.4993, 0.5533], ["N", 0.997, 0.8278, 0.5524], ["N", 0.9974, 0.3296, 0.5528], ["Ga", 0.1662, 0.6665, 0.5128], ["Ga", 0.3308, 0.9992, 0.5116], ["Ga", 0.1664, 0.1671, 0.5128], ["Ga", 0.3331, 0.4989, 0.5129], ["Ga", 0.5001, 0.8316, 0.5114], ["Ga", 0.5013, 0.3338, 0.5131], ["Ga", 0.6661, 0.6652, 0.5126], ["Ga", 0.8341, 0.0002, 0.5129], ["Ga", 0.6691, 0.169, 0.5122], ["Ga", 0.8338, 0.5004, 0.5137], ["Ga", 0.999, 0.8321, 0.5131], ["Ga", 0.0002, 0.3332, 0.5134], ["N", 0.0, 0.5, 0.4996], ["N", 0.1667, 0.8333, 0.4996], ["N", 0.0, 0.0, 0.4996], ["N", 0.1667, 0.3333, 0.4996], ["N", 0.3333, 0.6667, 0.4996], ["N", 0.3333, 0.1667, 0.4996], ["N", 0.5, 0.5, 0.4996], ["N", 0.6667, 0.8333, 0.4996], ["N", 0.5, 0.0, 0.4996], ["N", 0.6667, 0.3333, 0.4996], ["N", 0.8333, 0.6667, 0.4996], ["N", 0.8333, 0.1667, 0.4996], ["Ga", 0.0, 0.5, 0.4602], ["Ga", 0.1667, 0.8333, 0.4602], ["Ga", 0.0, 0.0, 0.4602], ["Ga", 0.1667, 0.3333, 0.4602], ["Ga", 0.3333, 0.6667, 0.4602], ["Ga", 0.3333, 0.1667, 0.4602], ["Ga", 0.5, 0.5, 0.4602], ["Ga", 0.6667, 0.8333, 0.4602], ["Ga", 0.5, 0.0, 0.4602], ["Ga", 0.6667, 0.3333, 0.4602], ["Ga", 0.8333, 0.6667, 0.4602], ["Ga", 0.8333, 0.1667, 0.4602], ["N", 0.1667, 0.6667, 0.4473], ["N", 0.3333, 1.0, 0.4473], ["N", 0.1667, 0.1667, 0.4473], ["N", 0.3333, 0.5, 0.4473], ["N", 0.5, 0.8333, 0.4473], ["N", 0.5, 0.3333, 0.4473], ["N", 0.6667, 0.6667, 0.4473], ["N", 0.8333, 1.0, 0.4473], ["N", 0.6667, 0.1667, 0.4473], ["N", 0.8333, 0.5, 0.4473], ["N", 0.0, 0.8333, 0.4473], ["N", 1.0, 0.3333, 0.4473], ["Ga", 0.1667, 0.6667, 0.4079], ["Ga", 0.3333, 1.0, 0.4079], ["Ga", 0.1667, 0.1667, 0.4079], ["Ga", 0.3333, 0.5, 0.4079], ["Ga", 0.5, 0.8333, 0.4079], ["Ga", 0.5, 0.3333, 0.4079], ["Ga", 0.6667, 0.6667, 0.4079], ["Ga", 0.8333, 1.0, 0.4079], ["Ga", 0.6667, 0.1667, 0.4079], ["Ga", 0.8333, 0.5, 0.4079], ["Ga", 0.0, 0.8333, 0.4079], ["Ga", 1.0, 0.3333, 0.4079], ["N", 0.0, 0.5, 0.395], ["N", 0.1667, 0.8333, 0.395], ["N", 0.0, 0.0, 0.395], ["N", 0.1667, 0.3333, 0.395], ["N", 0.3333, 0.6667, 0.395], ["N", 0.3333, 0.1667, 0.395], ["N", 0.5, 0.5, 0.395], ["N", 0.6667, 0.8333, 0.395], ["N", 0.5, 0.0, 0.395], ["N", 0.6667, 0.3333, 0.395], ["N", 0.8333, 0.6667, 0.395], ["N", 0.8333, 0.1667, 0.395], ["Ga", 0.0, 0.5, 0.3556], ["Ga", 0.1667, 0.8333, 0.3556], ["Ga", 0.0, 0.0, 0.3556], ["Ga", 0.1667, 0.3333, 0.3556], ["Ga", 0.3333, 0.6667, 0.3556], ["Ga", 0.3333, 0.1667, 0.3556], ["Ga", 0.5, 0.5, 0.3556], ["Ga", 0.6667, 0.8333, 0.3556], ["Ga", 0.5, 0.0, 0.3556], ["Ga", 0.6667, 0.3333, 0.3556], ["Ga", 0.8333, 0.6667, 0.3556], ["Ga", 0.8333, 0.1667, 0.3556], ["N", 0.1667, 0.6667, 0.3428], ["N", 0.3333, 1.0, 0.3428], ["N", 0.1667, 0.1667, 0.3428], ["N", 0.3333, 0.5, 0.3428], ["N", 0.5, 0.8333, 0.3428], ["N", 0.5, 0.3333, 0.3428], ["N", 0.6667, 0.6667, 0.3428], ["N", 0.8333, 1.0, 0.3428], ["N", 0.6667, 0.1667, 0.3428], ["N", 0.8333, 0.5, 0.3428], ["N", 0.0, 0.8333, 0.3428], ["N", 1.0, 0.3333, 0.3428], ["H", 0.3333, 1.0, 0.3222], ["H", 0.1667, 0.1667, 0.3222], ["H", 0.3333, 0.5, 0.3222], ["H", 0.5, 0.8333, 0.3222], ["H", 0.6667, 0.6667, 0.3222], ["H", 0.6667, 0.1667, 0.3222], ["H", 0.8333, 0.5, 0.3222], ["H", 0.0, 0.8333, 0.3222], ["H", 1.0, 0.3333, 0.3222], ["Ga", 0.0069, 0.5042, 0.9956], ["Ga", 0.1667, 0.8354, 0.0009], ["Ga", 0.0034, 0.0087, 0.0007], ["Ga", 0.1709, 0.3362, 0.9983], ["Ga", 0.3347, 0.6689, 0.9997], ["Ga", 0.3376, 0.1675, 0.998], ["Ga", 0.5011, 0.5046, 0.0026], ["Ga", 0.6675, 0.8362, 0.9988], ["Ga", 0.5062, 0.0039, 0.0004], ["Ga", 0.6671, 0.3348, 0.0071], ["Ga", 0.8304, 0.6666, 0.0006], ["Ga", 0.8407, 0.1735, 0.9994], ["N", 0.1657, 0.6681, 0.0125], ["N", 0.3371, 0.0024, 0.0124], ["N", 0.173, 0.1708, 0.0126], ["N", 0.3323, 0.5023, 0.0135], ["N", 0.502, 0.8352, 0.0129], ["N", 0.5005, 0.3343, 0.014], ["N", 0.6692, 0.6724, 0.0136], ["N", 0.8344, 0.0041, 0.0126], ["N", 0.6734, 0.1708, 0.0135], ["N", 0.8383, 0.5018, 0.0118], ["N", 0.9989, 0.8369, 0.0127], ["N", 0.005, 0.3392, 0.0119], ["Ga", 0.1664, 0.6662, 0.0517], ["Ga", 0.3338, 0.0007, 0.0518], ["Ga", 0.1679, 0.168, 0.0518], ["Ga", 0.3318, 0.5001, 0.0522], ["Ga", 0.5, 0.8327, 0.052], ["Ga", 0.4979, 0.3328, 0.0532], ["Ga", 0.6673, 0.6684, 0.0525], ["Ga", 0.8331, 0.0001, 0.0519], ["Ga", 0.6678, 0.1653, 0.0531], ["Ga", 0.8369, 0.5022, 0.0523], ["Ga", 0.0002, 0.8345, 0.0521], ["Ga", 0.0013, 0.3348, 0.0513], ["N", 0.0, 0.5, 0.0652], ["N", 0.1667, 0.8333, 0.0652], ["N", 0.0, 0.0, 0.0652], ["N", 0.1667, 0.3333, 0.0652], ["N", 0.3333, 0.6667, 0.0652], ["N", 0.3333, 0.1667, 0.0652], ["N", 0.5, 0.5, 0.0652], ["N", 0.6667, 0.8333, 0.0652], ["N", 0.5, 0.0, 0.0652], ["N", 0.6667, 0.3333, 0.0652], ["N", 0.8333, 0.6667, 0.0652], ["N", 0.8333, 0.1667, 0.0652], ["Ga", 0.0, 0.5, 0.1046], ["Ga", 0.1667, 0.8333, 0.1046], ["Ga", 0.0, 0.0, 0.1046], ["Ga", 0.1667, 0.3333, 0.1046], ["Ga", 0.3333, 0.6667, 0.1046], ["Ga", 0.3333, 0.1667, 0.1046], ["Ga", 0.5, 0.5, 0.1046], ["Ga", 0.6667, 0.8333, 0.1046], ["Ga", 0.5, 0.0, 0.1046], ["Ga", 0.6667, 0.3333, 0.1046], ["Ga", 0.8333, 0.6667, 0.1046], ["Ga", 0.8333, 0.1667, 0.1046], ["N", 0.1667, 0.6667, 0.1174], ["N", 0.3333, 1.0, 0.1174], ["N", 0.1667, 0.1667, 0.1174], ["N", 0.3333, 0.5, 0.1174], ["N", 0.5, 0.8333, 0.1174], ["N", 0.5, 0.3333, 0.1174], ["N", 0.6667, 0.6667, 0.1174], ["N", 0.8333, 1.0, 0.1174], ["N", 0.6667, 0.1667, 0.1174], ["N", 0.8333, 0.5, 0.1174], ["N", 0.0, 0.8333, 0.1174], ["N", 1.0, 0.3333, 0.1174], ["Ga", 0.1667, 0.6667, 0.1568], ["Ga", 0.3333, 1.0, 0.1568], ["Ga", 0.1667, 0.1667, 0.1568], ["Ga", 0.3333, 0.5, 0.1568], ["Ga", 0.5, 0.8333, 0.1568], ["Ga", 0.5, 0.3333, 0.1568], ["Ga", 0.6667, 0.6667, 0.1568], ["Ga", 0.8333, 1.0, 0.1568], ["Ga", 0.6667, 0.1667, 0.1568], ["Ga", 0.8333, 0.5, 0.1568], ["Ga", 0.0, 0.8333, 0.1568], ["Ga", 1.0, 0.3333, 0.1568], ["N", 0.0, 0.5, 0.1697], ["N", 0.1667, 0.8333, 0.1697], ["N", 0.0, 0.0, 0.1697], ["N", 0.1667, 0.3333, 0.1697], ["N", 0.3333, 0.6667, 0.1697], ["N", 0.3333, 0.1667, 0.1697], ["N", 0.5, 0.5, 0.1697], ["N", 0.6667, 0.8333, 0.1697], ["N", 0.5, 0.0, 0.1697], ["N", 0.6667, 0.3333, 0.1697], ["N", 0.8333, 0.6667, 0.1697], ["N", 0.8333, 0.1667, 0.1697], ["Ga", 0.0, 0.5, 0.2091], ["Ga", 0.1667, 0.8333, 0.2091], ["Ga", 0.0, 0.0, 0.2091], ["Ga", 0.1667, 0.3333, 0.2091], ["Ga", 0.3333, 0.6667, 0.2091], ["Ga", 0.3333, 0.1667, 0.2091], ["Ga", 0.5, 0.5, 0.2091], ["Ga", 0.6667, 0.8333, 0.2091], ["Ga", 0.5, 0.0, 0.2091], ["Ga", 0.6667, 0.3333, 0.2091], ["Ga", 0.8333, 0.6667, 0.2091], ["Ga", 0.8333, 0.1667, 0.2091], ["N", 0.1667, 0.6667, 0.222], ["N", 0.3333, 1.0, 0.222], ["N", 0.1667, 0.1667, 0.222], ["N", 0.3333, 0.5, 0.222], ["N", 0.5, 0.8333, 0.222], ["N", 0.5, 0.3333, 0.222], ["N", 0.6667, 0.6667, 0.222], ["N", 0.8333, 1.0, 0.222], ["N", 0.6667, 0.1667, 0.222], ["N", 0.8333, 0.5, 0.222], ["N", 0.0, 0.8333, 0.222], ["N", 1.0, 0.3333, 0.222], ["H", 0.3333, 1.0, 0.2425], ["H", 0.1667, 0.1667, 0.2425], ["H", 0.3333, 0.5, 0.2425], ["H", 0.5, 0.8333, 0.2425], ["H", 0.6667, 0.6667, 0.2425], ["H", 0.6667, 0.1667, 0.2425], ["H", 0.8333, 0.5, 0.2425], ["H", 0.0, 0.8333, 0.2425], ["H", 1.0, 0.3333, 0.2425], ["Sn", 0.3737, 0.3495, 0.9432], ["Sn", 0.6773, 0.5338, 0.6922], ["N", 0.1401, 0.7263, 0.8511], ["O", 0.874, 0.3383, 0.653], ["O", 0.9287, 0.1855, 0.7894], ["O", 0.2405, 0.5356, 0.7094], ["Ca", 0.4955, 0.2949, 0.6255], ["O", 0.035, 0.0079, 0.805], ["N", 0.5537, 0.4559, 0.7732], ["O", 0.3268, 0.6784, 0.9631], ["Ca", 0.1516, 0.7227, 0.8045], ["N", 0.0784, 0.3747, 0.9078], ["N", 0.4406, 0.5975, 0.6487], ["O", 0.0026, 0.9814, 0.602], ["O", 0.5458, 0.9765, 0.9131], ["O", 0.0136, 0.5064, 0.9582], ["O", 0.661, 0.8228, 0.6009], ["Sn", 0.9693, 0.7377, 0.8607], ["Sn", 0.2924, 0.8192, 0.8788], ["Ca", 0.378, 0.1844, 0.6872], ["N", 0.8465, 0.0476, 0.914], ["N", 0.0211, 0.9433, 0.8681], ["O", 0.7085, 0.118, 0.6848], ["Sn", 0.9293, 0.2109, 0.6801], ["Sn", 0.0159, 0.197, 0.9352], ["O", 0.7983, 0.7229, 0.7073], ["N", 0.6793, 0.4938, 0.7707], ["Ca", 0.0623, 0.538, 0.6881], ["O", 0.3297, 0.2055, 0.8005], ["Ca", 0.3426, 0.8682, 0.9405], ["O", 0.6678, 0.5134, 0.6524], ["Ca", 0.6941, 0.0005, 0.785], ["O", 0.3116, 0.2553, 0.6512], ["N", 0.8255, 0.7012, 0.83], ["Ca", 0.4122, 0.9026, 0.6746], ["Sn", 0.7632, 0.5126, 0.8115], ["O", 0.4619, 0.104, 0.6539], ["O", 0.5938, 0.3902, 0.8322], ["O", 0.0088, 0.0177, 0.9626], ["O", 0.6689, 0.8436, 0.9616], ["Ca", 0.1946, 0.0231, 0.6298], ["O", 0.3124, 0.9456, 0.7905], ["Sn", 0.8377, 0.8963, 0.8886], ["O", 0.0926, 0.7083, 0.7226], ["O", 0.3686, 0.508, 0.9205], ["O", 0.2699, 0.9578, 0.903], ["Sn", 0.6267, 0.6514, 0.6259], ["O", 0.7853, 0.6482, 0.6029], ["Ca", 0.883, 0.6412, 0.7421], ["Ca", 0.9799, 0.1116, 0.8374], ["Ca", 0.484, 0.0617, 0.756], ["N", 0.935, 0.4956, 0.8039], ["O", 0.9222, 0.0699, 0.7079], ["Ca", 0.9344, 0.4153, 0.877], ["O", 0.8323, 0.6649, 0.9635], ["O", 0.7367, 0.287, 0.9018], ["Sn", 0.8753, 0.8215, 0.7959], ["N", 0.7407, 0.8233, 0.7696], ["Ca", 0.8063, 0.4825, 0.9276], ["O", 0.3696, 0.186, 0.9617], ["Ca", 0.5485, 0.7427, 0.8519], ["Ca", 0.6941, 0.9165, 0.7229], ["Sn", 0.2942, 0.4064, 0.6343], ["Ca", 0.4628, 0.1421, 0.8255], ["Sn", 0.7257, 0.2524, 0.7151], ["O", 0.4162, 0.1823, 0.8695], ["O", 0.1182, 0.376, 0.6593], ["Ca", 0.5101, 0.1756, 0.913], ["O", 0.4777, 0.6443, 0.8109], ["Sn", 0.2516, 0.3925, 0.8874], ["O", 0.8982, 0.784, 0.9149], ["Ca", 0.0081, 0.2059, 0.7446], ["Sn", 0.1698, 0.9142, 0.7191], ["Sn", 0.8403, 0.9763, 0.6192], ["Sn", 0.854, 0.2909, 0.8086], ["Ca", 0.3976, 0.4092, 0.8208], ["O", 0.2278, 0.2149, 0.9125], ["N", 0.1809, 0.3392, 0.9599], ["O", 0.8022, 0.463, 0.705], ["O", 0.4094, 0.5034, 0.8632], ["Sn", 0.4101, 0.5834, 0.689], ["O", 0.3635, 0.9448, 0.7168], ["O", 0.359, 0.7003, 0.6004], ["O", 0.9421, 0.3283, 0.713], ["N", 0.4763, 0.4506, 0.704], ["Sn", 0.5248, 0.6744, 0.772], ["O", 0.9457, 0.0928, 0.6517], ["Ca", 0.6688, 0.1578, 0.6374], ["O", 0.4967, 0.8444, 0.7621], ["O", 0.5439, 0.2408, 0.724], ["Sn", 0.2182, 0.089, 0.8804], ["O", 0.5567, 0.4026, 0.921], ["O", 0.1564, 0.8457, 0.9637], ["O", 0.4674, 0.9001, 0.8584], ["O", 0.6614, 0.7125, 0.8888], ["O", 0.8487, 0.1742, 0.9618], ["O", 0.4853, 0.4823, 0.6034], ["O", 0.7697, 0.8184, 0.647], ["O", 0.2056, 0.7151, 0.6575], ["Sn", 0.9929, 0.3252, 0.6216], ["Sn", 0.1959, 0.6822, 0.6188], ["Ca", 0.3189, 0.733, 0.7329], ["O", 0.849, 0.5635, 0.8816], ["Ca", 0.6052, 0.4746, 0.8758], ["N", 0.187, 0.0746, 0.7421], ["O", 0.7138, 0.1173, 0.744], ["O", 0.3419, 0.1441, 0.5993], ["O", 0.6834, 0.3186, 0.604], ["O", 0.1701, 0.8326, 0.603], ["Ca", 0.6885, 0.0832, 0.8757], ["Ca", 0.9287, 0.9124, 0.6803], ["Ca", 0.8364, 0.5105, 0.6263], ["O", 0.0188, 0.7886, 0.7771], ["Sn", 0.6853, 0.0106, 0.9416], ["O", 0.5381, 0.0267, 0.9644], ["O", 0.6489, 0.163, 0.8023], ["O", 0.1828, 0.2369, 0.8597], ["N", 0.0208, 0.5098, 0.6046], ["N", 0.1588, 0.3256, 0.6041], ["Ca", 0.6158, 0.6565, 0.9334], ["O", 0.7663, 0.9498, 0.8551], ["O", 0.8766, 0.2485, 0.8465], ["Sn", 0.1941, 0.0309, 0.782], ["O", 0.2447, 0.6872, 0.9099], ["Sn", 0.1933, 0.5255, 0.9382], ["N", 0.8237, 0.1431, 0.6049], ["Sn", 0.9913, 0.8419, 0.9487], ["Sn", 0.3894, 0.364, 0.7426], ["O", 0.4979, 0.7826, 0.7003], ["O", 0.1562, 0.9694, 0.6816], ["O", 0.5068, 0.5061, 0.9668]]}, "definitions": "The barrier for holes is the channel's valence edge less the insulator's, and that for electrons is the insulator's conduction edge less the channel's. By our own rule, the glass's valence edge passes over one filled level for every 20 anions, which in oxides usually puts it 0.2 to 0.7 eV under the highest, and with nitrogen can put it further. Its conduction edge passes over up to as many empty levels that are spread over fewer than ten atoms.", "notes_on_the_results": {"known_limit": "Against 12 measured cases on GaN and SiC, ten of this method's conduction edges were within about 0.8 eV, as often high as low. MgO's was about 3 eV too low, and that of an oxide of Al and Ti 1.5 eV too high. So a change in the barrier for electrons between insulators was no better than predicting none. "}, "run_times": ["r²SCAN and HSE06 on the channel's crystal (4 atoms): 11 s on 16 vCPUs (Intel Xeon).", "melt, quench and vibrations of the glass with PET-MAD, 6 runs (113 atoms): 932 to 2,906 s each on 4 vCPUs (AMD EPYC, Intel Xeon).", "r²SCAN relaxation of the glass in the DFT code, 5 runs (113 atoms): 173 to 2,015 s each on 16 vCPUs (Intel Xeon).", "levels of the glass in the DFT code, once with HSE06 and twice with dielectric-dependent PBE0, 4 runs (113 atoms): 506 to 1,066 s each on 16 vCPUs (Intel Xeon).", "r²SCAN relaxation of the glass in the DFT code, with no result: 628 s on 16 vCPUs (Intel Xeon).", "melt and quench of the insulator on the channel with PET-MAD, 10 runs (299 atoms): 781 to 2,345 s each on 16 vCPUs (AMD EPYC, Intel Xeon).", "r²SCAN relaxation of the stack in the DFT code, 10 runs (389 atoms): 481 to 2,051 s each on 16 vCPUs (Intel Xeon)."]}